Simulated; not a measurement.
{"formula": "Sc8Ru2Ag", "space_group": "Imm2", "property": "orbital make-up of the electronic states", "method": {"name": "r²SCAN, with Löwdin's projections of the states", "program": "our DFT code", "known_error": "In our tests on 61 crystals, our DFT code and VASP agreed within 0.05 eV on a centre and 1 point on a share nine times in ten, but another choice of orbitals often changes a share by 10 to 60% of itself, and typically moves a centre by 0.1 eV, or by 0.3 for an early metal's d and 0.7 for a metal's p."}, "notes": ["Our DFT code projects the states on free atoms' orbitals, made orthogonal by Löwdin's method, and our own script averages over energy, so counts and shares are approximate.", "A shell's centre is the mean energy of the middle 80% of its filled states, over all its element's atoms, and its marks are the means around their 10% and 90% points. Its count includes its share of the bonds, so a formally empty shell has one too.", "Energies are from the Fermi level, and states are counted down to −12 eV, or −17 for Sc 3d. A shell may have gaps between its marks, so its centre is a mean and needn't be a level. Weight in a distant band can pull a mark far out, and the centre too.", "Densities of states are of both spins, and are converged to about 5%, except beside narrow peaks and in dips. Those at the Fermi level are averaged over about 0.1 eV, so beside a steep edge they take in its tail.", "The rest of the states lies in shells that aren't named, such as most elements' outer s, or in no orbital, as between the atoms. Most metals' empty p shells aren't projected on, so their neighbours' counts and shares take in part of that weight.", "The d shell of Sc is wide enough to take in part of the neighbours' states, so its weight in the filled states and at the Fermi level can be too high."], "values": {"filled_shells": {"Sc 3d": {"electrons_per_atom": 1.9, "centre_eV": -1.36, "lower_mark_eV": -2.9, "upper_mark_eV": -0.2}, "Ru 4d": {"electrons_per_atom": 7.6, "centre_eV": -2.15, "lower_mark_eV": -2.8, "upper_mark_eV": -1.4}, "Ag 4d": {"electrons_per_atom": 9.7, "centre_eV": -5.39, "lower_mark_eV": -5.5, "upper_mark_eV": -5.3}}, "states_at_the_fermi_level_per_eV_per_atom": 0.8, "mean_states_per_eV_per_atom_in_ranges_from_the_fermi_level": {"−1.5 to 0 eV": 0.77, "−0.3 to 0 eV": 1.1, "0 to 0.3 eV": 0.76, "0 to 1.5 eV": 1.07}, "shares_at_the_fermi_level_percent": {"Sc 3d": 72, "Ru 4d": 5, "Ag 4d": 1, "the rest": 22}, "states_at_the_fermi_level_per_eV_per_atom_of_its_element": {"Sc 3d": 0.8, "Ru 4d": 0.23, "Ag 4d": 0.045}}, "structure": {"cell": {"a": 4.875, "b": 14.594, "c": 6.415}, "sites": [["Sc", "2a", 0, 0, 0], ["Sc", "2b", 0, 0.5, 0.2176], ["Sc", "4d", 0, 0.1621, 0.6309], ["Sc", "4d", 0, 0.2096, 0.0976], ["Sc", "4d", 0, 0.3873, 0.7718], ["Ru", "4d", 0, 0.3288, 0.4004], ["Ag", "2a", 0, 0, 0.4201]], "relaxed_in": "r²SCAN", "starting_structure": "a calculated one from the Alexandria database"}, "ground_state": {"method": "r²SCAN", "program": "our DFT code", "energy_above_hull_meV_per_atom": 34, "magnetic_order": "none"}, "notes_on_the_results": {"notes": ["Within 1.5 eV of the Fermi level the density of states, per eV and atom and averaged over about 0.1 eV, is highest (1.80) at +1.40 eV. Within 1.5 eV of the Fermi level it is lowest (0.35) at −1.05 eV."]}, "run_times": {"this_property": ["Our DFT code, r²SCAN single point with density of states (11 atoms, 8×8×8 k-mesh, 14×14×14 k-mesh for the density of states): 86 s on 16 vCPUs (AMD EPYC)."]}}